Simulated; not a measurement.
{"step": "Ni(iPr-dad)2* → Ni(iPr-dad)* + iPr-dad*", "abbreviations": {"iPr-dad": "1,4-diisopropyl-1,4-diazabutadiene, C8H16N2"}, "face": "NiSi₂(111)", "about": "Part of a network of reactions for the thermal atomic layer deposition of NiSi2 on itself. The slab was cut from the crystal at rev-vdW-DF2's lattice (a = 5.437 Å), and is 10.9 Å thick, with its lowest 50% of atoms held and Si outermost. In rev-vdW-DF2 it had the lowest surface energy of 18 endings of 9 low-index faces that aren't polar, each in its smallest cell, at chemical potentials midway between those of the film's equilibria with its two neighbouring solids. In rev-vdW-DF2's tests of this slab with Cl, CO and an adatom, a finer k-mesh than the energies' moved an energy of adsorption by up to 0.02 eV (2.5%), a wider cell (where the site was the same) by 0.009 eV (1.1%), and more held layers by 0.01 eV (1.2%), where the percentages are of those energies' mean size.", "method": "Plane-wave PAW DFT in our DFT code. rev-vdW-DF2 made the structures and vibrations, from starts that learned potentials proposed, and r²SCAN+rVV10, optB88-vdW and RPBE are single points on those structures. optB88-vdW is close kin to rev-vdW-DF2, so their agreement shows little, and RPBE has no dispersion, so it binds large fragments too weakly. A star marks what is adsorbed. Each fragment is alone in its cell on a clean face, where a film that grows is crowded and rough. Energies are electronic, with no zero-point energy unless they say so. The slab is Ni48Si96, with its lowest 72 atoms held, in a cell of 1.54 nm² by 35 Å, with a dipole correction. Its k-mesh is 2×2 shifted for structures and 2×2 shifted for energies, which are extrapolated from a Gaussian smearing of 0.2 eV. Each energy had a search for lower electronic states. rev-vdW-DF2's also tested for a magnet, and the other methods have spin only where it found one. Wavenumbers are with the slab held still, so by the reduced mass the stretch of a bond to one of its atoms is too low, by up to about half where that atom is much the lighter. Reactants and products are each at their lowest found, and apart, from runs that aren't among those timed here. For a metal complex that any cycle doses, a whole silane, H2, O2, O3 and N2O, that is only among the forms in which it lands from the gas. Free molecules and solids were relaxed in rev-vdW-DF2 too, in cells and meshes of their own, and each method has one cutoff for them and the slab. Atoms count as bonded within 1.22 times the sum of their covalent radii plus 0.1 Å, and hollows of different stacking aren't told apart.", "search": "The learned potential PET-MAD began 64 scans, and refined the lowest, which it also tried at 24 other places. Another learned potential climbed from 32 copies of the lowest tops. DFT tried 1 of the lowest paths, and a lower one may exist. Moves between sites and conformers are taken to be faster than the step. One calculator jumped between all these structures, which is the likely cause of any warning on its trajectory's energy.", "known_errors": ["Against 15 barriers of small molecules on Ru, Rh, Ir and NiAl, derived from measurements (three are those of functionals that match molecular beams, one of them RPBE), the mean absolute error was 0.41 eV (46% of the mean size) in rev-vdW-DF2, 0.50 (55%) in r²SCAN+rVV10, 0.35 (39%) in optB88-vdW and 0.16 (18%) in RPBE. On average rev-vdW-DF2 put the 7 from the gas 0.56 eV (77%) too low, the 5 splittings on the surface 0.29 eV (31%) too low and the 3 recombinations 0.28 eV (22%) too high. In rev-vdW-DF2, 29 differences between them of over 0.2 eV (0.87 on average) were 58% off, and 86% had the right sign. So rev-vdW-DF2 missed our pass mark (0.2 eV and 25%, with differences under 50% off and 85% right in sign). RPBE met it. Trends between faces are barely tested. No measured case had a halogen, a precursor or a large ligand, or was on Mo or a silicide.", "In all 26 whole reactions that were checked against tabulated enthalpies (of metal halides, carbonyls and RuO₄), all four methods put the way from the gaseous precursor to the film too far uphill, by a mean 1.6 to 1.9 eV a molecule (47% to 57% of the mean size). Their spread doesn't show this error, and how it's shared among the steps is unknown.", "A random 162 steps were searched again on PET-MAD alone, about three times as hard and from another seed. In rev-vdW-DF2 its top was over 0.1 eV lower (about 14% of a typical barrier) in 24, and that much higher in 11. Only 10 of the lower ones were converged saddles that lead to the products, and those were at most 0.5 eV lower.", "As a test of the program alone, VASP made r²SCAN+rVV10 single points on the same structures for 1099 steps of smaller fragments without spin. Its barriers differed from our DFT code's by a mean 0.004 eV (0.6% of their mean size), and by at most 0.03."], "outcome": "On the lowest proposed path DFT couldn't converge this step's saddle, so the barrier is only an estimate, which may be too high or too low. The top is no stationary point: DFT relaxed it with its reacting coordinates held where PET-MAD's path was highest, and with springs on any other bond within the adsorbate that was about to part. Its distances from the slab were held too, as a first relaxation slid away from that point or was otherwise unsound. ", "reaction_energy_eV": {"rev-vdW-DF2": -3.21, "r²SCAN+rVV10": -3.64, "optB88-vdW": -3.08, "RPBE": -2.38, "range": "1.26 eV, 41% of their mean size (0.56 eV without RPBE)", "signs": "agree"}, "in_rev-vdW-DF2": {"apart": {"Ni(iPr-dad)2*": "C to 1 Si", "Ni(iPr-dad)*": "Ni to 2 Ni and 4 Si; N to 1 Si (×2)", "iPr-dad*": "N to 1 Si (×2)"}, "at_the_top": {"bonds_to_the_slab_Å": {"Ni1–Si(s)": [2.39]}, "own_bonds_Å": {"C2–C6": 1.53, "C6–C8": 1.53, "Ni1–N12": 1.91, "C6–N12": 1.49, "N12–C13": 1.31, "C13–C15": 1.45, "C15–N17": 1.28, "N17–C18": 1.45, "C18–C20": 1.53, "C18–C24": 1.53, "C28–C32": 1.53, "C32–C34": 1.52, "Ni1–N38": 2.01, "C32–N38": 1.47, "N38–C39": 1.31, "C39–C41": 1.43, "Ni1–N43": 1.95, "C41–N43": 1.31, "N43–C44": 1.47, "C44–C46": 1.53, "C44–C50": 1.53}, "bader_charge_e": 0.16, "bader_charges_e": {"Ni1": 0.58, "C2": 0.02, "C6": 0.31, "C8": 0.01, "N12": -1.07, "C13": 0.55, "C15": 0.65, "N17": -1.07, "C18": 0.37, "C20": 0.01, "C24": 0.03, "C28": 0.03, "C32": 0.33, "C34": 0.01, "N38": -1.08, "C39": 0.57, "C41": 0.55, "N43": -1.07, "C44": 0.33, "C46": 0.01, "C50": 0.02}, "work_function_eV": {"clean": 4.74, "with_it": 3.53}, "largest_move_of_a_slab_atom_Å": 0.27, "structure_Å": "Ni1 0.00 0.00 2.48; C2 -0.34 3.92 3.32; H3 -0.17 4.85 2.75; H4 -0.25 4.15 4.39; H5 -1.37 3.59 3.11; C6 0.67 2.86 2.88; H7 0.51 2.68 1.81; C8 2.12 3.32 3.05; H9 2.34 3.62 4.09; H10 2.31 4.19 2.41; H11 2.82 2.52 2.76; N12 0.43 1.54 3.53; C13 0.62 1.56 4.82; H14 0.97 2.50 5.27; C15 0.45 0.49 5.78; H16 0.89 0.72 6.77; N17 -0.16 -0.61 5.53; C18 -0.27 -1.65 6.54; H19 0.08 -2.57 6.04; C20 0.55 -1.47 7.82; H21 1.62 -1.33 7.60; H22 0.45 -2.36 8.45; H23 0.20 -0.61 8.41; C24 -1.76 -1.85 6.85; H25 -1.90 -2.71 7.52; H26 -2.17 -0.95 7.35; H27 -2.33 -2.01 5.93; C28 -3.03 0.97 4.01; H29 -2.89 0.57 5.02; H30 -2.20 1.65 3.78; H31 -3.97 1.55 3.98; C32 -3.09 -0.16 2.98; H33 -3.24 0.30 1.99; C34 -4.28 -1.09 3.26; H35 -4.36 -1.90 2.52; H36 -4.22 -1.53 4.27; H37 -5.21 -0.51 3.20; N38 -1.78 -0.82 2.91; C39 -1.66 -2.10 3.14; H40 -2.50 -2.76 3.38; C41 -0.33 -2.64 3.12; H42 -0.15 -3.68 3.40; N43 0.64 -1.80 2.84; C44 2.05 -2.22 2.93; H45 2.44 -2.15 1.90; C46 2.29 -3.65 3.42; H47 3.37 -3.85 3.40; H48 1.80 -4.40 2.78; H49 1.93 -3.79 4.46; C50 2.84 -1.21 3.76; H51 2.55 -1.25 4.82; H52 3.91 -1.43 3.68; H53 2.66 -0.19 3.39; Si(s) 0.83 0.31 0.27"}}, "notes": ["Ni(iPr-dad)2* is taken as it lands from the gas, with no full bond from its Ni to the slab. A form with one may be much lower, and may be the one in which it lands on another face.", "In RPBE the reactant lies above the free molecule at this structure, so that method's rates here mean little."], "run_times": ["a search for a fragment's poses with the learned potential PET-MAD (197 atoms): 2,253 s on 16 vCPUs (AMD EPYC).", "a search for a step's saddles with the learned potential PET-MAD (197 atoms): 10,117 s on 16 vCPUs (AMD EPYC).", "rev-vdW-DF2 search for a saddle and its ends in our DFT code, with the learned potential PET-MAD choosing the steps (197 atoms): 19,979 s on 16 vCPUs (Intel Xeon).", "rev-vdW-DF2 relaxation of a slab in our DFT code (144 atoms): 56 s on 16 vCPUs (AMD EPYC).", "rev-vdW-DF2 single point on a slab in our DFT code, with a search for lower electronic states, 3 runs (144 to 197 atoms): 44 to 2,536 s each on 16 vCPUs (AMD EPYC, Intel Xeon).", "r²SCAN+rVV10 single point on a slab in our DFT code, with a search for lower electronic states, 2 runs (144 to 197 atoms): 230 to 380 s each on 16 vCPUs (AMD EPYC).", "optB88-vdW single point on a slab in our DFT code, with a search for lower electronic states, 2 runs (144 to 197 atoms): 71 to 79 s each on 16 vCPUs (AMD EPYC).", "RPBE single point on a slab in our DFT code, with a search for lower electronic states, 2 runs (144 to 197 atoms): 68 to 288 s each on 16 vCPUs (Intel Xeon).", "searches for saddles and their ends with a learned potential, and not DFT (197 atoms): 28 s on one shared H100.", "rev-vdW-DF2 relaxation of a held top in our DFT code, with the learned potential PET-MAD choosing the steps (197 atoms): 184 s on 16 vCPUs (AMD EPYC).", "rev-vdW-DF2 force constants of an adsorbate by finite differences in our DFT code, 9 runs (197 atoms): 1,282 to 3,573 s each on 16 vCPUs (AMD EPYC, Intel Xeon)."]}